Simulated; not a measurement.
{"formula": "NiGaCr4Se8", "space_group": "F-43m", "property": "band gap and magnetic moments under pressure", "method": {"name": "r²SCAN, from cells of slightly less and more volume with the shape and atoms relaxed, at 0 K", "program": "dft", "known_error": "In our tests of r²SCAN on nine mostly stiff crystals without moments, the gap's dE/d ln V was on average 1.0 eV from the measured one and its dE/dP 7 meV per GPa, though a soft crystal's error per GPa can be many times that, and those tests say nothing of a magnet's slopes."}, "notes": ["The remaining notes are on the crystal's structure and ground state.", "r²SCAN's large moments can open a gap in a chalcogenide or pnictide of Fe, Co or Ni that is really a metal, as FeSe is, though a real gap may also be over twice as wide.", "r²SCAN can choose the wrong magnetic order, or give one to a crystal that really has none."], "caution": "Some of these results are doubtful; see the notes after them.", "structure": {"cell": {"a": 10.452}, "sites": [["Ni", "4a", 0, 0, 0], ["Ga", "4c", 0.25, 0.25, 0.25], ["Cr", "16e", 0.6301, 0.6301, 0.6301], ["Se", "16e", 0.3843, 0.3843, 0.3843], ["Se", "16e", 0.8699, 0.8699, 0.8699]], "relaxed_in": "r²SCAN", "starting_structure": "a guess, made by putting other elements into another crystal's structure, and relaxing or resizing it with learned potentials"}, "values": {"gap_slope_with_pressure_meV_per_GPa": 5.4, "gap_slope_with_log_volume_eV": -0.41, "least_direct_gap_slope_with_log_volume_eV": -0.5, "log_moment_slope_with_log_volume": 0.58, "hydrostatic_bulk_modulus_GPa": 76.1}, "ground_state": {"method": "r²SCAN", "program": "dft", "energy_above_hull_meV_per_atom": 1, "band_gap_eV": 0.35, "magnetic_order": "antiferromagnetic"}, "notes_on_the_results": {"notes": ["With 1% less and more volume (steps of 0.01 in ln V), and the shape and atoms relaxed, in the same magnetic order, the pressure changes by +0.78 and −0.75 GPa, which is a bulk modulus of 76.1 GPa.", "The r²SCAN gap changes by +3 meV when squeezed and by −5 meV when stretched, so dE/d ln V is −0.41 eV and dE/dP is 5.4 meV per GPa.", "The least direct gap changes by +4 meV when squeezed and by −6 meV when stretched, so its dE/d ln V is −0.50 eV and its dE/dP is 6.5 meV per GPa.", "The integral of the spin density's size, which is 1.08 μB per atom, changes by −0.58% when squeezed and by +0.58% when stretched, so d ln m/d ln V is 0.58.", "A slope of under 1 eV in the volume is within the method's error, so even its sign is unsure.", "The remaining notes are on the crystal's structure and ground state.", "In its magnetic order, a distortion strains the crystal by up to 1.8% and shifts atoms by up to 0.07 Å, which is averaged out in the structure that is given."]}, "run_times": {"this_property": ["r²SCAN relaxation in a fixed cell, 5 runs (28 atoms, 64 k-points, spin-polarised): from 49 s (3 steps) to 1.7 min (6 steps) on 16 vCPUs (AMD EPYC), summing to 5.8 min.", "r²SCAN single point with band energies, 3 runs (28 atoms, 64 k-points, bands at 22 k-points, spin-polarised): 44 to 50 s each on 16 vCPUs (AMD EPYC), summing to 2.3 min.", "Together these used 2.2 vCPU-hours."]}}